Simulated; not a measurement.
{"fragment": "CO2", "formula": "CO2", "face": "NiSi(111)", "about": "Part of a network of reactions for the thermal atomic layer deposition of NiSi on itself. The slab was cut from the crystal at rev-vdW-DF2's lattice (a = 5.156, b = 3.364, c = 5.600 Å), and is 8.2 Å thick, with its lowest 57% of atoms held and Ni and Si outermost. In rev-vdW-DF2 it had the lowest surface energy, by only 1 to 3%, of 39 endings of 9 low-index faces that aren't polar, each in its smallest cell, at chemical potentials midway between those of the film's equilibria with its two neighbouring solids. In rev-vdW-DF2's tests of this slab with Cl, CO and an adatom, a finer k-mesh than the energies' moved an energy of adsorption by up to 0.01 eV (0.8%), a wider cell (where the site was the same) by 0.009 eV (0.7%), and more held layers by 0.03 eV (2.3%), where the percentages are of those energies' mean size.", "method": "Plane-wave PAW DFT. rev-vdW-DF2 made the structures and vibrations, from starts that learned potentials proposed, and r²SCAN+rVV10, optB88-vdW and RPBE are single points on those structures. optB88-vdW is close kin to rev-vdW-DF2, so their agreement shows little, and RPBE has no dispersion, so it binds large fragments too weakly. A star marks what is adsorbed. Each fragment is alone in its cell on a clean face, where a film that grows is crowded and rough. Energies are electronic, with no zero-point energy unless they say so. The slab is Ni42Si48, with its lowest 51 atoms held, in a cell of 1.16 nm² by 25 Å, with a dipole correction. Its k-mesh is 2×2 shifted for structures and 3×3 shifted for energies, which are extrapolated from a Gaussian smearing of 0.2 eV. Each energy had a search for lower electronic states. rev-vdW-DF2's also tested for a magnet, and the other methods have spin only where it found one. Free molecules and solids were relaxed in rev-vdW-DF2 too, in cells and meshes of their own, and each method has one cutoff for them and the slab. Atoms count as bonded within 1.22 times the sum of their covalent radii plus 0.1 Å, and hollows of different stacking aren't told apart. Wavenumbers are with the slab held still, so by the reduced mass the stretch of a bond to one of its atoms is too low, by up to about half where that atom is much the lighter.", "search": "The learned potential PET-MAD relaxed 112 starts, which were made by docking it at random sites. It then tried 64 changes to the lowest. Another learned potential relaxed 144 more starts. DFT relaxed 5 of the proposed structures.", "known_errors": ["Against 9 binding energies of H, O and small molecules on Ru, Rh and Ir, derived from measurements, the mean absolute error was 0.33 eV (29% of the mean size) in rev-vdW-DF2, 0.49 (43%) in r²SCAN+rVV10, 0.33 (29%) in optB88-vdW and 0.29 (25%) in RPBE. In rev-vdW-DF2, all of them were too strong. RPBE's error is mostly that of NH₃ and two alkanes, which it binds too weakly or not at all. In rev-vdW-DF2, 7 differences between them of over 0.2 eV (0.61 on average) were 25% off, and 100% had the right sign. So rev-vdW-DF2 missed our pass mark (0.2 eV and 25%, with differences under 50% off and 85% right in sign). Trends between faces are barely tested. No measured case had a halogen, a precursor or a large ligand, or was on Mo or a compound.", "A random 75 early fragments were searched again, about three times as hard and from another seed. In rev-vdW-DF2 that found a state over 0.1 eV lower (3% of a mean formation energy) in 6 of them, by at most 0.8 eV. The larger ones among them had had about 50 to 65 starts on PET-MAD, where later ones have 112."], "first_starts_that_became_something_else_on_PET-MAD": {"CO* + O*": 3}, "adsorption_energy_eV": {"reaction": "CO2(g) → CO2*", "rev-vdW-DF2": -0.89, "r²SCAN+rVV10": -1.07, "optB88-vdW": -0.94, "RPBE": -0.3, "range": "0.77 eV, 96% of their mean size (0.18 eV without RPBE)", "signs": "agree"}, "formation_energy_eV": {"reaction": "2 H2O(g) + CH4(g) → CO2* + 4 H2(g)", "rev-vdW-DF2": 1.09, "r²SCAN+rVV10": 1.26, "optB88-vdW": 0.93, "RPBE": 1.72, "range": "0.79 eV, 63% of their mean size (0.33 eV without RPBE)", "signs": "agree"}, "desorption": {"about": "Whole, by detailed balance with an ideal gas, assuming that every collision sticks with no barrier, on 15 sites a nm². It may react sooner. The adsorbate's atoms vibrate harmonically on a rigid slab, with imaginary modes and those under 50 cm⁻¹ raised to that, which understates the entropy of what is loosely bound.", "°C": [200, 300, 400], "rev-vdW-DF2_zero_point_change_on_adsorbing_eV": 0.0, "free_energy_of_adsorption_at_10_Pa_eV": {"rev-vdW-DF2": [0.27, 0.51, 0.75], "r²SCAN+rVV10": [0.09, 0.33, 0.57], "optB88-vdW": [0.22, 0.46, 0.7]}, "log10_rate_constant_per_s": {"rev-vdW-DF2": [6.9, 8.5, 9.6], "r²SCAN+rVV10": [5.0, 7.0, 8.3], "optB88-vdW": [6.4, 8.1, 9.2], "range": [1.9, 1.5, 1.3]}, "unbound_at_this_structure_or_too_weakly_bound_for_a_rate_in": ["RPBE"]}, "in_rev-vdW-DF2": {"bonded": "O to 1 Si; C to 1 Si", "bonds_to_the_slab_Å": {"O1–Si(s)": [1.7], "C2–Si(s)": [1.99]}, "own_bonds_Å": {"O1–C2": 1.39, "C2–O3": 1.2}, "bader_charge_e": -1.43, "bader_charges_e": {"O1": -1.29, "C2": 0.95, "O3": -1.09}, "work_function_eV": {"clean": 4.92, "with_it": 5.55}, "largest_move_of_a_slab_atom_Å": 0.25, "wavenumbers_cm-1": "61 172 205 301 413 521 783 846 1700", "poses_and_their_eV_above_it_on_the_structures_mesh": [["O to 1 Si; C to 1 Si", 0.0], ["C to 1 Si; O to 1 Si", 0.08], ["O to 1 Si (×2); C to 1 Si", 0.13], ["O to 1 Si (×2); C to 1 Ni and 3 Si", 0.28], ["O to 1 Si (×2); C to 1 Ni and 1 Si", 0.36]], "structure_Å": "O1 0.00 0.00 1.51; C2 -1.34 -0.35 1.61; O3 -1.89 -0.38 2.67; Si(s) 0.77 0.01 -0.01; Si(s) -2.26 -0.80 -0.09"}, "run_times": ["a search for a fragment's poses with the learned potential PET-MAD (93 atoms): 633 s on 16 vCPUs (AMD EPYC).", "relaxations with a learned potential, and not DFT (93 atoms): 17 s on one shared H100.", "rev-vdW-DF2 relaxation of a slab, 6 runs (90 to 93 atoms): 40 to 100 s each on 16 vCPUs (AMD EPYC).", "rev-vdW-DF2 single point on a slab, with a search for lower electronic states, 3 runs (90 to 93 atoms): 27 to 360 s each on 16 vCPUs (AMD EPYC).", "r²SCAN+rVV10 single point on a slab, with a search for lower electronic states, 2 runs (90 to 93 atoms): 126 to 231 s each on 16 vCPUs (AMD EPYC).", "optB88-vdW single point on a slab, with a search for lower electronic states, 2 runs (90 to 93 atoms): 44 to 75 s each on 16 vCPUs (AMD EPYC).", "RPBE single point on a slab, with a search for lower electronic states, 2 runs (90 to 93 atoms): 29 to 41 s each on 16 vCPUs (AMD EPYC).", "rev-vdW-DF2 force constants of an adsorbate by finite differences in the DFT code (93 atoms): 275 s on 16 vCPUs (AMD EPYC)."]}